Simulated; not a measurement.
{"formula": "CaPdGa5", "space_group": "P4/mmm", "property": "relaxed structure and formation energy", "method": {"name": "r²SCAN", "program": "dft", "known_error": "On alloys and other crystals with few anions or none in our tests, it missed measured formation enthalpies by 0.05 eV per atom and volumes by 1.5% on average. Its competing phases and elements may have used any of our builds. Put on one zero, their energies agreed within 0.13 meV per atom in nine of ten, but about one magnetic run in fifty ended in another state."}, "notes": ["A learned potential took the relaxation's first steps, and DFT finished it. No distortion of lower symmetry was looked for, except any that an order of spins or orbitals brings, so the crystal may be unstable against one.", "The hull is built from a list of measured and predicted phases of these elements, in the same method. Most of those were relaxed by a learned potential and then loosely by DFT, which in a few left the potential's cell as it was.", "In our tests the cohesive energies of 22 transition metals missed by 0.4 eV per atom on average, and a compound carries its elements' errors in proportion.", "The states at the Fermi level are averaged over about 0.1 eV.", "A label such as Ga1 counts that element's sites, in the structure's order.", "The formation energy is relative to fcc Ca, fcc Pd (ferromagnetic in r²SCAN, unlike the real metal; the moments lower that metal by about 10 meV per Pd atom) and α-Ga.", "Our list of phases has no other structure of this formula, so none was compared."], "structure": {"cell": {"a": 4.37, "c": 6.786}, "sites": [["Ca", "1a", 0, 0, 0], ["Pd", "1b", 0, 0, 0.5], ["Ga", "1c", 0.5, 0.5, 0], ["Ga", "4i", 0, 0.5, 0.2981]], "relaxed_in": "r²SCAN", "before_relaxation": {"source": "a calculated one from the Alexandria database", "space_group": "P4/mmm", "cell": {"a": 4.426, "c": 6.886}, "sites": [["Ca", "1a", 0, 0, 0], ["Pd", "1b", 0, 0, 0.5], ["Ga", "1c", 0.5, 0.5, 0], ["Ga", "4i", 0, 0.5, 0.2972]]}}, "values": {"formation_energy_eV_per_atom": -0.413, "energy_above_hull_meV_per_atom": 87, "cohesive_energy_eV_per_atom": 3.32, "band_gap_eV": 0.0, "states_at_fermi_level_per_eV_per_atom": 0.3, "unenhanced_sommerfeld_coefficient_mJ_per_K2_per_mol_of_atoms": 0.7, "density_g_per_cm3": 6.35, "volume_Å3_per_atom": 18.51, "magnetic_order": "none", "dimensions_of_bonding": 3, "is_polar": false, "nearest_neighbours_Å": {"Pd–Ga": 2.58, "Ga–Ga": 2.74, "Ca–Ga": 2.98}, "neighbours": {"Ca": "12 Ga (8 at 2.98 and 4 at 3.09 Å)", "Pd": "8 Ga at 2.58 Å [cube]", "Ga1": "8 Ga at 2.98 Å and 4 Ca at 3.09 Å [cuboctahedron]", "Ga2": "2 Pd at 2.58 Å, 7 Ga (1 at 2.74, 2 at 2.98 and 4 at 3.09 Å) and 2 Ca at 2.98 Å"}, "shortest_distances_of_other_pairs_Å": {"Ca–Pd": 3.39}, "lowest_mixture_of_other_formulas": [{"formula": "Ca2Pd3Ga9", "space_group": "C2/c", "share_of_atoms": 0.4, "formation_energy_eV_per_atom": -0.581, "structure_is_from": "Alexandria"}, {"formula": "Ca2PdGa10", "space_group": "I4/mmm", "share_of_atoms": 0.371, "formation_energy_eV_per_atom": -0.443, "structure_is_by_analogy": true}, {"formula": "CaPdGa6", "space_group": "P4/mmm", "share_of_atoms": 0.229, "formation_energy_eV_per_atom": -0.452, "structure_is_from": "OQMD"}], "energy_above_that_mixture_meV_per_atom": 87}, "notes_on_the_results": {"notes": ["No moments survive from a start with parallel spins."]}, "run_times": {"relaxation_and_ground_state": ["The learned potential PET-MAD, first guess at the structure, which DFT may not use (7 atoms): 15 s on 4 vCPUs (AMD EPYC).", "r²SCAN single point, 4 runs (7 atoms): from 6 s (256 k-points, light settings) to 9 s (640 k-points) on 4 vCPUs (AMD EPYC), summing to 29 s.", "r²SCAN relaxation (7 atoms, 294 k-points, 4 steps): 10 s on 4 vCPUs (AMD EPYC).", "r²SCAN single point with band energies (7 atoms, 384 k-points, bands at 160 k-points): 13 s on 4 vCPUs (AMD EPYC).", "Together these used 4.5 vCPU-minutes."]}}